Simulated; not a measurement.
{"formula": "W", "space_group": "Im-3m", "property": "dilute substitutional solute", "of": {"solute": "Ag"}, "method": {"name": "r²SCAN supercell, relaxed in a fixed cell and corrected for its strain", "program": "dft", "known_error": "In pure non-magnetic metals, plain r²SCAN missed 22 measured heats of solution by 0.13 eV on average and up to 0.5, 32 changes of volume by 0.6 Å³ and up to 3.8, with transition metals' the worst, and 18 bindings with a vacancy by 0.07 eV and up to 0.2, and all three heats at saturation were 0.3 to 0.7 eV too high."}, "notes": ["One atom of Ag took the place of one of W in a supercell of 54 atoms that repeats every 9.5 Å, and the atoms were relaxed in the fixed cell.", "No site between the atoms was calculated. Each relaxation kept its starting symmetry, so a lower form with less would have been missed. Zero-point motion and the entropy of vibrations are left out.", "The values leave out spin–orbit coupling."], "values": {"replaces": "W", "heat_of_solution_from_its_element_eV": 2.67, "heat_of_solution_at_saturation_eV": 2.67, "change_of_volume_Å3_per_solute_atom": 1.0, "strongest_binding_with_a_neighbouring_vacancy_eV": 0.63}, "structure": {"cell": {"a": 3.169}, "sites": [["W", "2a", 0, 0, 0]], "relaxed_in": "r²SCAN", "starting_structure": "a measured one from the Crystallography Open Database"}, "ground_state": {"method": "r²SCAN", "program": "dft", "energy_above_hull_meV_per_atom": 0, "magnetic_order": "none"}, "notes_on_the_results": {"notes": ["Its heat of solution is 2.67 eV, counted from fcc Ag (space group Fm-3m). None of the compounds of Ag that were calculated would form first, so the heat at saturation is the same. The higher that is, the less dissolves.", "Relaxing moves the nearest atoms: 14 W by 0.02 Å outwards on average. By the cell's stress and the host's bulk modulus, each atom of Ag would swell the crystal by 1.0 Å³, or 6% of a mean atom's volume. The Ag has next to no moment.", "Its binding energy with a vacancy of W at 2.74 Å is 0.63 eV, so they attract. There the Ag moves 0.30 Å towards the empty site. With other neighbours it is −0.23 eV for W at 3.17 Å. Each is counted from the solute and the vacancy in cells of their own, with every cell corrected for its strain."]}, "run_times": {"this_property": ["Choice of a supercell: 3 s on 16 vCPUs (Intel Xeon).", "r²SCAN single point, 3 runs (1 atom, 24×24×24 k-mesh): 5 s each on 4 vCPUs (AMD EPYC), summing to 15 s.", "r²SCAN single point, 10 runs: from 17 s (54 atoms, 3×3×3 k-mesh, spin-polarised) to 2.8 min (53 atoms, 256 k-points) on 16 vCPUs (AMD EPYC), summing to 11 min.", "r²SCAN relaxation in a fixed cell, 8 runs (3×3×3 k-mesh): from 15 s (54 atoms, 4 steps) to 56 s (53 atoms, 6 steps) on 16 vCPUs (AMD EPYC), summing to 3.9 min.", "Together these used 4.0 vCPU-hours.", "Its runs, timed or not, include those on the perfect crystal, but not any shared ones behind its elements' energies and its competing phases."]}}